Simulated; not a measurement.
{"formula": "WMoSe2S2", "space_group": "P-6m2", "property": "point defect", "of": {"defect": "Se vacancy"}, "method": {"name": "r²SCAN+rVV10 supercell at one k-point, searched from several starting structures in PBEsol, corrected for its size, and set against HSE06's band edges", "program": "VASP 6.6.1, with our DFT code for the band edges and the permittivity, and pydefect 0.10.1 for the correction", "known_error": "Seven anion vacancies' levels were 0.6 eV from measured ones on average; formation energies were 0.5 eV off for Schottky and Frenkel pairs, nearly all in halides, and a like calculation of neutral oxygen vacancies was 0.8 eV off."}, "notes": ["Charges from +2 to −2 were calculated, in a supercell of 54 atoms whose images lie 9.7 Å apart. There, at one mean-value k-point, away from Γ, VASP relaxed nine defect structures with PBEsol, and then, with r²SCAN+rVV10, the best at each charge that the defect held. A relaxation stops, often at its first step in the second functional, once it is predicted to gain under 4 meV more in the first or 8 meV in the second, and that gain is counted. One that runs out of steps may have up to 50 meV left. The size correction (after Kumagai and Oba) uses a static permittivity of 6.1 to 14.9 by axis."], "caution": "The crystal's structure or ground state is in some doubt; see the notes after the results.", "values": {"host_band_gap_eV": 1.25, "stable_charges": [0, -1], "transition_levels": [{"charges": "0/-1", "above_valence_band_eV": 1.24, "below_conduction_band_eV": 0.02}], "formation_energy_with_fermi_level_at_valence_band_top_eV": {"0": 1.69, "-1": 2.93, "-2": 4.81}, "formation_energy_with_fermi_level_in_mid_gap_eV": 1.69, "growth_for_these_energies": {"favours_the_defect": "most", "chemical_potentials_from_elements_at_0_K_eV": {"Se": -1.01}, "in_equilibrium_with": ["the phases into which the crystal would decompose, in its place", "elemental W", "solid WS₂ from the Materials Project", "solid MoSe₂ from the Materials Project", "solid Mo₃Se₄S₂ from our own calculations"]}, "opposite_growth": {"chemical_potentials_from_elements_at_0_K_eV": {"Se": 0.0}, "in_equilibrium_with": ["the phases into which the crystal would decompose, in its place", "elemental Se"], "adds_to_formation_energy_eV": 1.01}, "unpaired_electrons": {"0": 0, "-1": 1}}, "structure": {"cell": {"a": 3.232, "c": 12.814}, "sites": [["W", "1a", 0, 0, 0], ["Mo", "1d", "1/3", "2/3", 0.5], ["Se", "2g", 0, 0, 0.3687], ["S", "2h", "1/3", "2/3", 0.1204]], "relaxed_in": "r²SCAN+rVV10", "starting_structure": "a calculated one from the Alexandria database"}, "ground_state": {"method": "r²SCAN+rVV10", "program": "our DFT code", "energy_above_hull_meV_per_atom": 13, "magnetic_order": "none"}, "notes_on_the_results": {"notes": ["Aligned by the mean electrostatic potential, HSE06's valence-band top lies 0.23 eV below r²SCAN+rVV10's, and its conduction-band bottom 0.10 eV above r²SCAN+rVV10's, whose gap is 0.93 eV with the supercell's settings. These values leave out spin–orbit coupling, which narrows the ground state's gap by 0.04 eV. Unless it is said below, a deep level stays put while those edges move, so its depth changes by that edge's shift.", "At a charge of 0, its 3 nearest Mo (at first 2.51 Å away) move about 0.05 Å inwards. At a charge of −1, with one unpaired electron and 55% of the atoms' spin on one Mo, its 3 nearest Mo (at first 2.51 Å away) move by under 0.05 Å on average.", "These energies put the crystal 13 meV per atom above its competing phases of other formulas, which is within the functional's error, so it is taken as level with them, which narrows the chemical potentials' range or fixes them.", "At a charge of −2, where it isn't stable, the last carriers may be the band's own, which only so small a cell holds near the defect. The level (0/−1) lies inside r²SCAN's own conduction band, and would leave the gap if it moved with that edge to HSE06's. The level (0/−1) lies so near the conduction-band bottom that the charge −1 may not be stable.", "The remaining notes are on the crystal's structure and ground state.", "At its size, the gap in r²SCAN+rVV10 is typically 20 to 40% too narrow, by our tests, and can be under half the real one."]}, "run_times": {"this_property": ["Our DFT code, r²SCAN single point, 2 runs (6 atoms): 3 s (98 k-points) and 6 s (432 k-points) on 4 vCPUs (AMD EPYC).", "Our DFT code, r²SCAN single point with band energies, 3 runs (6 atoms): from 6 s (300 k-points, bands at 12 k-points) to 20 s (300 k-points, bands at 124 k-points) on 4 vCPUs, summing to 35 s.", "Our DFT code, HSE06 single point with band energies (6 atoms, 243 k-points, bands at 2 k-points): 54 s on 16 vCPUs (Intel Xeon).", "Our DFT code, HSE06 single point (6 atoms, 243 k-points): 59 s on 16 vCPUs (AMD EPYC).", "Our DFT code, r²SCAN DFPT Γ-point phonons, permittivity and Born charges with their ground state (6 atoms, 300 k-points, further k-points of its own for the field's response): 19 s on 16 vCPUs (AMD EPYC).", "pydefect, finite-size charge corrections, 9 runs: 2 to 3 s each on 4 vCPUs (AMD EPYC), summing to 20 s.", "Its runs, timed or not, include those on the perfect crystal, and any on an element, but not those behind its hull of competing phases."]}}